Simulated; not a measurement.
{"formula": "Ba2InIrO6", "space_group": "C2/m", "property": "band gap and magnetic moments under pressure", "method": {"name": "r²SCAN, from cells of slightly less and more volume with the shape and atoms relaxed, at 0 K", "program": "dft", "known_error": "In our tests of r²SCAN on nine mostly stiff crystals without moments, the gap's dE/d ln V was on average 1.0 eV from the measured one and its dE/dP 7 meV per GPa, though a soft crystal's error per GPa can be many times that, and those tests say nothing of a magnet's slopes."}, "notes": ["The remaining notes are on the crystal's structure and ground state.", "A real form can lie above another if it is made at high pressure or temperature. DFT can also misrank two forms, as r²SCAN puts rutile above anatase, and hcp Co above bcc.", "With spin–orbit coupling a gap in r²SCAN is usually too narrow, so it needn't be nearer the real one than the gap without.", "The magnetic orders were compared without spin–orbit coupling, which is strong on Ir, and can change which is lowest.", "r²SCAN can choose the wrong magnetic order, or give one to a crystal that really has none."], "caution": "Some of these results are doubtful; see the notes after them.", "values": {"gap_slope_with_pressure_meV_per_GPa": 0.7, "gap_slope_with_log_volume_eV": -0.1, "least_direct_gap_slope_with_log_volume_eV": -0.53, "log_moment_slope_with_log_volume": 0.05, "hydrostatic_bulk_modulus_GPa": 128}, "structure": {"cell": {"a": 10.168, "b": 5.855, "c": 14.577, "beta": 90.35}, "sites": [["Ba", "4i", 0.0037, 0, 0.758], ["Ba", "4i", 0.3327, 0, 0.9085], ["Ba", "4i", 0.3412, 0, 0.5999], ["In", "2a", 0, 0, 0], ["In", "4i", 0.325, 0, 0.3513], ["Ir", "2c", 0, 0, 0.5], ["Ir", "4i", 0.3354, 0, 0.1587], ["O", "4i", 0.1304, 0, 0.3994], ["O", "4i", 0.1779, 0, 0.0791], ["O", "4i", 0.4843, 0, 0.2492], ["O", "8j", 0.0796, 0.2578, 0.9131], ["O", "8j", 0.1021, 0.2384, 0.5626], ["O", "8j", 0.2435, 0.2682, 0.7597]], "relaxed_in": "r²SCAN", "starting_structure": "a measured one from the Crystallography Open Database"}, "ground_state": {"method": "r²SCAN", "program": "dft", "energy_above_hull_meV_per_atom": 16, "band_gap_eV": 0.12, "band_gap_with_spin_orbit_eV": 0.0, "magnetic_order": "ferromagnetic"}, "notes_on_the_results": {"notes": ["With 1% less and more volume (steps of 0.01 in ln V), and the shape and atoms relaxed, in the same magnetic order, the pressure changes by +1.31 and −1.25 GPa, which is a bulk modulus of 128 GPa. Each 1% of volume changes a by 0.34%, b by 0.34% and c by 0.32%, and the angles too.", "The r²SCAN gap changes by +1 meV when squeezed and by −1 meV when stretched, so dE/d ln V is −0.10 eV and dE/dP is 0.7 meV per GPa.", "The least direct gap changes by +5 meV when squeezed and by −6 meV when stretched, so its dE/d ln V is −0.53 eV and its dE/dP is 4.1 meV per GPa.", "The integral of the spin density's size, which is 0.21 μB per atom, changes by −0.05% when squeezed and by +0.05% when stretched, so d ln m/d ln V is 0.05. The net moment doesn't change.", "Its elastic constants didn't settle whether the structure is mechanically stable, and these results are for it with its symmetry kept.", "A slope of under 1 eV in the volume is within the method's error, so even its sign is unsure.", "Spin–orbit coupling closes the gap in r²SCAN, so these values, which leave it out, may be far off.", "The remaining notes are on the crystal's structure and ground state.", "The crystal's relaxation began in space group P-3m1 with 30 atoms in the primitive cell, and didn't keep that symmetry.", "The crystal lies 16 meV per atom above another structure of this formula, one from Alexandria in space group Fm-3m.", "Without a U, the gap in r²SCAN of a compound with moments on an open d shell can be several times too narrow.", "By the formula's charges, its Ir has four 5d electrons, and in an octahedron spin–orbit coupling usually leaves such an ion with no moment (J = 0). So the real crystal may well have no moments on Ir, and no order of them. In our tests K₂OsBr₆ and Ba₂YIrO₆ kept their moments even with the coupling, though both are really non-magnetic (Warzanowski et al., doi:10.1103/PhysRevB.108.125120, 2023; and Hammerath et al., arXiv:1707.06027, 2017)."]}, "run_times": {"this_property": ["r²SCAN relaxation in a fixed cell, 7 runs (60 atoms, 64 k-points, spin-polarised): from 1.7 min (2 steps) to 4.8 min (6 steps) on 16 vCPUs (AMD EPYC), summing to 24 min.", "r²SCAN single point, 3 runs (30 atoms, 120 k-points, spin-polarised): 34 to 38 s each on 16 vCPUs (AMD EPYC), summing to 1.8 min.", "r²SCAN single point with band energies, 3 runs (30 atoms, 120 k-points, bands at 108 k-points, spin-polarised): 59 to 69 s each on 16 vCPUs (AMD EPYC), summing to 3.2 min.", "Together these used 7.7 vCPU-hours."]}}